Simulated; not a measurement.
{"series": "Kinks in the B step (close-packed, with a triangular microfacet) on Pt(111)", "what_changes": "the kinks' spacing", "about": "These values are gathered from the members' own records, and the series may have further members that aren't given here. A pair of members is compared in the methods that have both. The methods disagree on it if two put it in opposite orders, each by more than any stated margin, and it's otherwise too close to tell if one is within that margin. Signs are counted likewise. A percentage is null where the mean size is within the margin. Agreement between methods doesn't show that they're right.", "quantities": [{"quantity": "the kink's energy, in meV", "methods_and_checks": ["Single points in VASP on PBEsol's structures, each stretched to the method's own bulk lattice, at 0 K and with no reconstruction. The slabs are about 18 Å thick, with 0.3 eV of smearing. The method missed our check against ten measured kink energies: r²SCAN+rVV10 was within about 35% on Cu, Ag and Ni, up to 53% high on Pt, and far off on Pb. It was far off on TiN too, in a comparison that isn't like for like."], "members": [{"member": "6.9 Å", "PBEsol": 317.0, "RPBE": 262.0, "LDA": 326.0}, {"member": "9.7 Å", "r²SCAN+rVV10": 310.0, "RPBE": 257.0, "LDA": 320.0}, {"member": "12.5 Å"}]}]}